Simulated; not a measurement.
{"formula": "C13H13ClN2O", "space_group": "P-1", "property": "spin–orbit splittings at the band edges", "method": {"name": "r²SCAN with spin–orbit coupling", "program": "dft", "known_error": "In our tests on 11 semiconductors with no atom heavier than tellurium, r²SCAN's split-off energies were typically 5% under the measured ones (in Carrier and Wei, arXiv:cond-mat/0403409), while its gaps are usually too narrow, and its spin splittings have had only one test against measurement (Sakano et al., arXiv:1205.3005)."}, "notes": ["The bands, and so the gap, were made self-consistent with spin–orbit coupling, with no atom moved.", "The crystal has an inversion, which with time reversal keeps every level twofold, so no band's spins are split.", "Coordinates of k are in the reciprocal axes of the conventional cell."], "caution": "The crystal's structure or ground state is in some doubt; see the notes after the results.", "structure": {"cell": {"a": 7.29, "b": 9.248, "c": 9.479, "alpha": 112.89, "beta": 106.2, "gamma": 97.26}, "sites": [["C", "2i", 0.0114, 0.0183, 0.2182], ["C", "2i", 0.0309, 0.8407, 0.7798], ["C", "2i", 0.0416, 0.3047, 0.3678], ["C", "2i", 0.129, 0.0173, 0.3644], ["C", "2i", 0.1562, 0.3077, 0.5112], ["C", "2i", 0.1778, 0.873, 0.3642], ["C", "2i", 0.204, 0.1644, 0.513], ["C", "2i", 0.326, 0.1645, 0.6564], ["C", "2i", 0.3443, 0.7376, 0.5112], ["C", "2i", 0.3738, 0.0251, 0.6557], ["C", "2i", 0.46, 0.738, 0.6501], ["C", "2i", 0.4607, 0.1166, 0.201], ["C", "2i", 0.4966, 0.0223, 0.7997], ["H", "2i", 0.0044, 0.4135, 0.3646], ["H", "2i", 0.0044, 0.7208, 0.1256], ["H", "2i", 0.0469, 0.0921, 0.8967], ["H", "2i", 0.1205, 0.8386, 0.891], ["H", "2i", 0.1636, 0.6334, 0.2129], ["H", "2i", 0.2114, 0.4181, 0.6264], ["H", "2i", 0.2829, 0.5474, 0.9558], ["H", "2i", 0.2856, 0.6278, 0.397], ["H", "2i", 0.386, 0.275, 0.7709], ["H", "2i", 0.3671, 0.1187, 0.0912], ["H", "2i", 0.4432, 0.5996, 0.8963], ["H", "2i", 0.4442, 0.8619, 0.0907], ["H", "2i", 0.4926, 0.6258, 0.6461], ["O", "2i", 0.3112, 0.6078, 0.8967], ["N", "2i", 0.1101, 0.733, 0.2289], ["N", "2i", 0.2983, 0.8785, 0.5087], ["Cl", "2i", 0.2577, 0.4134, 0.1066]], "relaxed_in": "r²SCAN+rVV10", "starting_structure": "a measured one from the Crystallography Open Database"}, "values": {"r²SCAN_gap_without_the_coupling_eV": 1.89, "r²SCAN_gap_with_the_coupling_eV": 1.89, "valence_top_at": "zone-boundary point k = (0, 0.5, −0.5)", "conduction_bottom_at": "Γ", "valence_spin_splitting_meV": 0, "valence_spin_splitting_coefficient_α_eV_Å": 0, "conduction_spin_splitting_meV": 0, "conduction_spin_splitting_coefficient_α_eV_Å": 0}, "ground_state": {"method": "r²SCAN+rVV10", "program": "dft", "energy_above_hull_meV_per_atom": 169, "magnetic_order": "none"}, "notes_on_the_results": {"notes": ["Without the coupling, neither edge is a threefold level that lies clear of the other bands, so no split-off energy is given.", "The remaining notes are on the crystal's structure and ground state.", "In our tests on crystals of molecules, so narrow a gap in r²SCAN+rVV10 was typically 25 to 40% narrower than HSE06's, which may itself be too narrow."]}, "run_times": {"this_property": ["r²SCAN single point, 2 runs (60 atoms): 13 s (24 k-points) and 35 s (80 k-points) on 16 vCPUs (Intel Xeon).", "r²SCAN single point with band energies, 3 runs (60 atoms, 24 k-points): from 19 s (bands at 30 k-points) to 69 s (bands at 106 k-points) on 16 vCPUs (Intel Xeon), summing to 2.0 min.", "r²SCAN+SOC single point with band energies (60 atoms, 24 k-points, with a search for the band edges over many further k-points): 28 s on 16 vCPUs (AMD EPYC).", "Together these used 52 vCPU-minutes."]}}